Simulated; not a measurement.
{"formula": "Zr2Pt2InSb", "space_group": "I-42d", "property": "Seebeck coefficient against doping and temperature", "of": {"carriers": "electrons"}, "method": {"name": "Boltzmann equation at a constant relaxation time, on HSE06's bands with spin–orbit coupling, as our own script fitted them to its levels and r²SCAN's", "program": "The DFT code and BoltzTraP2 26.3.1", "known_error": "In our tests on 16 doped crystals with gaps under 1 eV in r²SCAN, it missed 66 measured coefficients by 20 μV/K in the median, and nine in ten by under 70."}, "notes": ["BoltzTraP2 interpolated the bands from 129 k-points that symmetry leaves distinct, and misses further points near the edges by about 3 meV.", "In an intermetallic compound of a transition metal, HSE06 can make the gap far too wide.", "Each mass is that of one parabolic band with as many electrons and the same conductivity or Seebeck coefficient. Those are of the electrons alone, and count the undoped crystal's own among them.", "The values without an axis are for grains of all orientations side by side.", "While one sign of carrier conducts, the coefficient depends on how the relaxation time changes with energy, and not on its length. The second set of values has scattering in proportion to the density of states, which in doped crystals missed measurements by more, nearly always falling short, and sometimes had the wrong sign.", "The highest power factor is sought among the dopings of 10¹⁷ to 10²¹ per cm³ that give the coefficient the carriers' own sign, and leave the Fermi level within 0.5 eV of the gap.", "Doping only moves the Fermi level in the static crystal's bands, which is crude at 10²¹ per cm³. Phonon drag and polarons are left out, and whether the crystal can be so doped or so heated isn't calculated.", "The remaining notes are on the crystal's structure and ground state.", "In an intermetallic compound, boride, carbide or silicide of a transition metal, the gap in r²SCAN can be too wide as well as too narrow.", "With spin–orbit coupling a gap in r²SCAN is usually too narrow, so it needn't be nearer the real one than the gap without."], "caution": "Some of these results are doubtful; see the notes after them.", "values": {"net_doping_per_cm3": [1e+18, 1e+19, 1e+20, 1e+21], "seebeck_coefficient_microvolt_per_K": {"300 K": [-591, -393, -199, -48], "600 K": [-666, -468, -271, -94], "900 K": [-671, -513, -316, -133]}, "seebeck_coefficient_with_scattering_by_density_of_states_microvolt_per_K": {"300 K": [-552, -354, -167, -24], "600 K": [-627, -429, -233, -60], "900 K": [-624, -470, -274, -92]}, "seebeck_coefficient_by_axis_microvolt_per_K": {"a": {"300 K": [-590, -392, -199, -56], "600 K": [-672, -474, -278, -105], "900 K": [-677, -522, -326, -143]}, "c": {"300 K": [-591, -393, -199, -31], "600 K": [-656, -457, -259, -72], "900 K": [-659, -495, -297, -111]}}, "conductivity_over_relaxation_time_1e18_per_ohm_m_s": {"300 K": [0.029, 0.29, 3.0, 30], "600 K": [0.03, 0.3, 3.0, 29], "900 K": [0.031, 0.29, 2.9, 27]}, "conductivity_over_relaxation_time_by_axis_1e18_per_ohm_m_s": {"a": {"300 K": [0.027, 0.27, 2.8, 30], "600 K": [0.029, 0.29, 2.9, 29], "900 K": [0.031, 0.29, 2.9, 29]}, "c": {"300 K": [0.033, 0.33, 3.5, 31], "600 K": [0.033, 0.33, 3.3, 27], "900 K": [0.032, 0.3, 3.0, 25]}}, "undoped_seebeck_coefficient_microvolt_per_K": {"600 K": -85, "900 K": -134}, "undoped_seebeck_coefficient_with_scattering_by_density_of_states_microvolt_per_K": {"600 K": 62, "900 K": -67}, "undoped_seebeck_coefficient_by_axis_microvolt_per_K": {"a": {"600 K": -30, "900 K": -103}, "c": {"600 K": -191, "900 K": -200}}, "undoped_conductivity_over_relaxation_time_1e18_per_ohm_m_s": {"600 K": 0.00012, "900 K": 0.0093}, "undoped_conductivity_over_relaxation_time_by_axis_1e18_per_ohm_m_s": {"a": {"600 K": 0.00012, "900 K": 0.0095}, "c": {"600 K": 0.00012, "900 K": 0.0089}}, "undoped_carriers_of_each_sign_per_cm3": {"600 K": 2100000000000000.0, "900 K": 1.8e+17}, "fermi_level_above_the_conduction_band_bottom_eV": {"300 K": [-0.11, -0.05, 0.02, 0.19], "600 K": [-0.27, -0.15, -0.03, 0.17], "900 K": [-0.45, -0.28, -0.09, 0.15]}, "conductivity_mass_in_electron_masses": {"300 K": [0.96, 0.96, 0.93, 0.93], "600 K": [0.93, 0.93, 0.93, 0.99], "900 K": [0.96, 0.96, 0.97, 1.0]}, "seebeck_mass_in_electron_masses": {"300 K": [2.1, 2.1, 2.0, 1.6], "600 K": [1.9, 1.9, 1.9, 1.7], "900 K": [1.8, 1.8, 1.8, 1.7]}, "highest_power_factor_over_relaxation_time_1e10_W_per_m_K2_s": {"300 K": 13, "600 K": 30, "900 K": 49}, "doping_at_that_power_factor_per_cm3": {"300 K": 2e+20, "600 K": 4e+20, "900 K": 7e+20}, "seebeck_coefficient_at_that_power_factor_microvolt_per_K": {"300 K": -143, "600 K": -158, "900 K": -155}, "gap_of_these_bands_eV": 1.16}, "structure": {"cell": {"a": 6.374, "c": 12.792}, "sites": [["Zr", "8c", 0, 0, 0.2454], ["Pt", "8d", 0.2548, 0.25, 0.125], ["In", "4a", 0, 0, 0], ["Sb", "4b", 0, 0, 0.5]], "relaxed_in": "r²SCAN", "starting_structure": "a calculated one from the Open Quantum Materials Database"}, "ground_state": {"method": "r²SCAN", "program": "dft", "energy_above_hull_meV_per_atom": 0, "magnetic_order": "none"}, "notes_on_the_results": {"notes": ["The bands are r²SCAN's, corrected by a fit to HSE06's own levels at 35 k-points. Near the edges the fit misses a point that is left out of it by about 2 meV, on average.", "The bands have a gap of 1.16 eV, against a gap of 0.97 eV in r²SCAN with spin–orbit coupling.", "Within 0.3 eV of their bottom, the conduction bands have minima at Γ (one valley), at the zone-boundary point k = (0, 0, 1) (one valley, shared by 2 bands, 0.01 eV higher) and at a point near k = (0, 0, 0.61) (2 valleys, in one spin–orbit branch, 0.30 eV higher). Here k is in the reciprocal axes of the conventional cell. Valleys with a barrier of under 15 meV between them count as one. Where the coupling parts the spins, a valley that is named for a point may lie beside it.", "The undoped crystal's own electrons and holes change the coefficient by 10 μV/K or more up to 10¹⁸ per cm³ at 900 K, and the second set's often at heavier doping and lower temperature too. Those values hang on the gap, and on giving electrons and holes the same relaxation time.", "The undoped values hang on the gap, and the coefficient above all on the assumption that electrons and holes have the same relaxation time. At 600 K the two sets disagree even in its sign, so the bands alone don't settle it. At 600 K they hold only for a perfect crystal, since a real one's defects can outnumber so few carriers. At 600 K the coefficient can be tens of μV/K off, since the sums count no state over 18 kT from the Fermi level. At 300 K the gap is too wide for the sums to give them."]}, "run_times": {"this_property": ["r²SCAN+SOC single point with band energies, 4 runs (12 atoms, 32 k-points): from 25 s (bands at 20 k-points) to 82 s (bands at 68 k-points) on 16 vCPUs (Intel Xeon), summing to 3.1 min.", "r²SCAN+SOC single point with band energies (12 atoms, 32 k-points, bands at 5 k-points): 78 s on 4 vCPUs (Intel Xeon).", "Gaussian-process model of a hybrid's correction to the bands, 3 runs: 1 to 2 s each on 4 vCPUs (AMD EPYC), summing to 5 s.", "HSE06+SOC single point with band energies, 3 runs (12 atoms, 16 k-points, light settings): from 2.2 min (bands at 9 k-points) to 2.7 min (bands at 12 k-points) on 32 vCPUs (Intel Xeon), summing to 7.3 min.", "BoltzTraP2, band interpolation and Boltzmann transport (12 atoms, 28 bands, 129 irreducible k-points): 6 s on 4 vCPUs (AMD EPYC).", "BoltzTraP2, band interpolation and search for valleys (12 atoms, 28 bands, 129 irreducible k-points): 2 s on 4 vCPUs (AMD EPYC).", "Together these used 4.8 vCPU-hours."]}}